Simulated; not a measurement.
{"formula": "Na2UPu2Se6", "space_group": "C2/m", "property": "magnetic ground state among collinear orders", "method": {"name": "r²SCAN+rVV10", "program": "dft", "known_error": "On compounds of Ce, Yb and the actinides in our tests, it told rightly whether a magnet has a net moment or is an antiferromagnet in 29 of 41, and gave moments to 30 of 43 that have no magnetic order."}, "notes": ["The moments are spins alone, and a site's is that within a sphere whose radius is about 0.4 of its atom's shortest bond.", "A label such as Se1 counts that element's sites, in the structure's order.", "The values with spin–orbit coupling rest on a further run, with no atom moved and the spins started along c. All the others leave it out. A small change in an actinide's spin doesn't show that the coupling matters little.", "A partly filled 5f shell has several states in r²SCAN, and a calculation can end in one that is up to 0.1 eV per atom above the lowest, with another gap and another ranking of the magnetic orders.", "The moments on uranium and plutonium are the spins alone, without the orbital moment, which opposes the spin and is usually as large or larger. The real moments on uranium and plutonium, and their order, may be quite different, or they may vanish. With five 5f electrons plutonium's real moment is about 1 μB at most, and with six it is zero, so a larger spin here doesn't mean a larger real moment.", "r²SCAN puts the filled 5f levels of uranium and plutonium too high and the empty ones too low, so the real gap may be much wider than r²SCAN's."], "caution": "Some of these results are doubtful; see the notes after them.", "values": {"magnetic_order": "ferromagnetic", "kind_of_order_is_decided_in_this_method": false, "net_moment_μB_per_formula_unit": 12.0, "magnetisation_T": 0.45, "site_moments_μB": {"U": 2.03, "Pu": 4.81, "Se1": -0.08, "Se2": -0.08}, "with_spin_orbit": {"sizes_of_spin_moments_μB": {"U": 1.9, "Pu": 4.62}, "net_spin_moment_μB_per_formula_unit": 11.58}, "without_it_on_the_same_k_points": {"sizes_of_spin_moments_μB": {"U": 2.03, "Pu": 4.81}, "net_spin_moment_μB_per_formula_unit": 12.0}, "list_of_orders": [{"order": "spins opposed in none of the Pu–Pu pairs at 4.16 Å, none of the Pu–U pairs at 4.19 Å and all of the U–U pairs at 7.18 Å", "energy_meV_per_magnetic_atom": -11.4}, {"order": "parallel spins with another filling of the orbitals", "energy_meV_per_magnetic_atom": -11.1}, {"order": "parallel spins", "energy_meV_per_magnetic_atom": 0}, {"order": "spins opposed in all of the Pu–Pu pairs at 4.16 Å, none of the Pu–U pairs at 4.19 Å and none of the U–U pairs at 7.18 Å", "energy_meV_per_magnetic_atom": 1.0}]}, "structure": {"cell": {"a": 7.316, "b": 12.595, "c": 7.171, "beta": 109.82}, "sites": [["Na", "4g", 0, 0.17, 0], ["U", "2c", 0, 0, 0.5], ["Pu", "4h", 0, 0.3358, 0.5], ["Se", "4i", 0.2468, 0, 0.2656], ["Se", "8j", 0.2395, 0.1634, 0.7311]], "relaxed_in": "r²SCAN+rVV10", "starting_structure": "a calculated one from the Alexandria database"}, "ground_state": {"method": "r²SCAN+rVV10", "program": "dft", "energy_above_hull_meV_per_atom": 31}, "notes_on_the_results": {"notes": ["By their coarse meshes of k-points, the list's energies can be several meV off.", "The magnetic order is undecided, since the states that were compared may fill their orbitals differently. The values are for the one that ends lowest.", "This is the lowest state found from 15 collinear starts. The list's distances and energies, per U or Pu atom, are from rougher runs with fewer k-points, on the structure relaxed from parallel spins. With the two compared states relaxed and with the full k-points, the best other state lies 8.3 meV per U or Pu atom higher. The list leaves out further states, from +7.6 up.", "The rougher runs and the final ones disagree by far more than their k-points explain, so they probably reached different fillings of the orbitals. So the differences from parallel spins in the list aren't couplings of the spins, and the order is in doubt."]}}